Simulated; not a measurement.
{"formula": "YP3O9", "space_group": "Cc", "property": "Raman spectrum", "method": {"name": "harmonic modes at Γ, from force constants, Born charges and Raman tensors by perturbation theory in r²SCAN, with Placzek's formula for a powder's areas at 532 nm and 300 K, off resonance", "program": "The DFT code, with our own scripts for the modes, their symmetries and their areas", "known_error": "In our tests on 40 insulators, half of 110 measured Raman lines were met within 1.4%, and nine in ten within 7%; the line of largest area was the one that is measured strongest in 8 of 10 crystals (whose spectra we took from memory), and no efficiency was set against a measured one."}, "notes": ["Strongest means of largest area. Widths aren't calculated, and a narrow line may stand taller.", "Only a few kinds of bond are examined in naming a mode's motion, so it may also stretch others.", "Polar modes are given at their transverse frequencies, with only the Raman area that is scattered within about 15 cm⁻¹ of those. Their longitudinal and oblique waves scatter at other frequencies, and are left out of the lines, the total and the shares.", "Stability away from Γ wasn't calculated.", "The remaining notes are on the crystal's structure and ground state.", "A real form can lie above another if it is made at high pressure or temperature. DFT can also misrank two forms, as r²SCAN puts rutile above anatase, and hcp Co above bcc.", "The gap in r²SCAN is typically 20 to 30% too narrow, by our tests."], "caution": "Some of these results are doubtful; see the notes after them.", "values": {"lines_allowed_by_symmetry": 75, "strongest_line_cm-1": 1197, "strongest_line_percent_of_area": 18, "strongest_line_efficiency_1e-9_per_cm_per_sr": 31, "total_efficiency_1e-9_per_cm_per_sr": 170, "lines": [{"frequency_cm-1": 62, "symmetry": "A″", "area_percent_of_strongest": 2, "kinetic_energy_and_motion": "O 79%"}, {"frequency_cm-1": 75, "symmetry": "A″", "area_percent_of_strongest": "<1", "kinetic_energy_and_motion": "O 73%, P 21%"}, {"frequency_cm-1": 75, "symmetry": "A′", "area_percent_of_strongest": "<1", "kinetic_energy_and_motion": "O 73%, P 19%"}, {"frequency_cm-1": 87, "symmetry": "A″", "area_percent_of_strongest": "<1", "kinetic_energy_and_motion": "O 54%, P 29%, Y 17%"}, {"frequency_cm-1": 100, "symmetry": "A′", "area_percent_of_strongest": 1, "kinetic_energy_and_motion": "O 73%, P 16%"}, {"frequency_cm-1": 104, "symmetry": "A′", "area_percent_of_strongest": 11, "kinetic_energy_and_motion": "O 80%"}, {"frequency_cm-1": 110, "symmetry": "A″", "area_percent_of_strongest": "<1", "kinetic_energy_and_motion": "O 83%"}, {"frequency_cm-1": 114, "symmetry": "A′", "area_percent_of_strongest": 1, "kinetic_energy_and_motion": "O 74%"}, {"frequency_cm-1": 126, "symmetry": "A″", "area_percent_of_strongest": 1, "kinetic_energy_and_motion": "Y 45%, O 42%"}, {"frequency_cm-1": 128, "symmetry": "A′", "area_percent_of_strongest": 6, "kinetic_energy_and_motion": "O 82%"}, {"frequency_cm-1": 142, "symmetry": "A″", "area_percent_of_strongest": 1, "kinetic_energy_and_motion": "O 86%"}, {"frequency_cm-1": 151, "symmetry": "A′", "area_percent_of_strongest": 4, "kinetic_energy_and_motion": "O 74%, Y 19%"}, {"frequency_cm-1": 172, "symmetry": "A′", "area_percent_of_strongest": 2, "kinetic_energy_and_motion": "Y 55%, O 42%"}, {"frequency_cm-1": 176, "symmetry": "A″", "area_percent_of_strongest": 2, "kinetic_energy_and_motion": "O 53%, Y 36%"}, {"frequency_cm-1": 191, "symmetry": "A″", "area_percent_of_strongest": 2, "kinetic_energy_and_motion": "O 79%"}, {"frequency_cm-1": 196, "symmetry": "A″", "area_percent_of_strongest": 5, "kinetic_energy_and_motion": "O 63%, Y 23%"}, {"frequency_cm-1": 206, "symmetry": "A″", "area_percent_of_strongest": 3, "kinetic_energy_and_motion": "O 71%, P 15%"}, {"frequency_cm-1": 214, "symmetry": "A′", "area_percent_of_strongest": 6, "kinetic_energy_and_motion": "O 74%, P 18%"}, {"frequency_cm-1": 227, "symmetry": "A′", "area_percent_of_strongest": 10, "kinetic_energy_and_motion": "O 53%, Y 33%"}, {"frequency_cm-1": 234, "symmetry": "A′", "area_percent_of_strongest": 21, "kinetic_energy_and_motion": "O 62%, Y 25%"}, {"frequency_cm-1": 245, "symmetry": "A′", "area_percent_of_strongest": 5, "kinetic_energy_and_motion": "O 63%, Y 31%"}, {"frequency_cm-1": 245, "symmetry": "A″", "area_percent_of_strongest": 4, "kinetic_energy_and_motion": "O 53%, Y 38%"}, {"frequency_cm-1": 246, "symmetry": "A″", "area_percent_of_strongest": 3, "kinetic_energy_and_motion": "O 68%, Y 28%"}, {"frequency_cm-1": 267, "symmetry": "A′", "area_percent_of_strongest": 7, "kinetic_energy_and_motion": "O 82%"}, {"frequency_cm-1": 281, "symmetry": "A″", "area_percent_of_strongest": "<1", "kinetic_energy_and_motion": "O 74%"}, {"frequency_cm-1": 290, "symmetry": "A″", "area_percent_of_strongest": "<1", "kinetic_energy_and_motion": "O 81%, P 17%"}, {"frequency_cm-1": 297, "symmetry": "A′", "area_percent_of_strongest": 12, "kinetic_energy_and_motion": "O 82%, P 18%"}, {"frequency_cm-1": 322, "symmetry": "A″", "area_percent_of_strongest": 5, "kinetic_energy_and_motion": "O 87%"}, {"frequency_cm-1": 331, "symmetry": "A′", "area_percent_of_strongest": 2, "kinetic_energy_and_motion": "O 88%"}, {"frequency_cm-1": 338, "symmetry": "A″", "area_percent_of_strongest": 2, "kinetic_energy_and_motion": "O 86%"}, {"frequency_cm-1": 346, "symmetry": "A′", "area_percent_of_strongest": 10, "kinetic_energy_and_motion": "O 89%"}, {"frequency_cm-1": 352, "symmetry": "A″", "area_percent_of_strongest": 17, "kinetic_energy_and_motion": "O 91%"}, {"frequency_cm-1": 369, "symmetry": "A′", "area_percent_of_strongest": 4, "kinetic_energy_and_motion": "O 86%"}, {"frequency_cm-1": 391, "symmetry": "A″", "area_percent_of_strongest": 6, "kinetic_energy_and_motion": "O 89%"}, {"frequency_cm-1": 394, "symmetry": "A′", "area_percent_of_strongest": 11, "kinetic_energy_and_motion": "O 86%"}, {"frequency_cm-1": 406, "symmetry": "A′", "area_percent_of_strongest": 15, "kinetic_energy_and_motion": "O 84%, P 16%"}, {"frequency_cm-1": 427, "symmetry": "A′", "area_percent_of_strongest": 1, "kinetic_energy_and_motion": "O 90%"}, {"frequency_cm-1": 435, "symmetry": "A″", "area_percent_of_strongest": "<1", "kinetic_energy_and_motion": "O 89%"}, {"frequency_cm-1": 458, "symmetry": "A″", "area_percent_of_strongest": 1, "kinetic_energy_and_motion": "O 90%"}, {"frequency_cm-1": 471, "symmetry": "A′", "area_percent_of_strongest": "<1", "kinetic_energy_and_motion": "O 64%, P 36%"}, {"frequency_cm-1": 473, "symmetry": "A″", "area_percent_of_strongest": "<1", "kinetic_energy_and_motion": "O 60%, P 39%"}, {"frequency_cm-1": 492, "symmetry": "A′", "area_percent_of_strongest": 9, "kinetic_energy_and_motion": "O 69%, P 30%"}, {"frequency_cm-1": 501, "symmetry": "A″", "area_percent_of_strongest": 3, "kinetic_energy_and_motion": "O 64%, P 33%"}, {"frequency_cm-1": 509, "symmetry": "A″", "area_percent_of_strongest": 7, "kinetic_energy_and_motion": "O 65%, P 35%"}, {"frequency_cm-1": 518, "symmetry": "A′", "area_percent_of_strongest": 1, "kinetic_energy_and_motion": "O 62%, P 35%"}, {"frequency_cm-1": 528, "symmetry": "A″", "area_percent_of_strongest": 2, "kinetic_energy_and_motion": "O 62%, P 36%"}, {"frequency_cm-1": 533, "symmetry": "A′", "area_percent_of_strongest": 1, "kinetic_energy_and_motion": "O 68%, P 29%"}, {"frequency_cm-1": 550, "symmetry": "A′", "area_percent_of_strongest": 5, "kinetic_energy_and_motion": "O 68%, P 30%"}, {"frequency_cm-1": 553, "symmetry": "A″", "area_percent_of_strongest": "<1", "kinetic_energy_and_motion": "O 65%, P 33%"}, {"frequency_cm-1": 585, "symmetry": "A′", "area_percent_of_strongest": 2, "kinetic_energy_and_motion": "O 73%, P 26%"}, {"frequency_cm-1": 587, "symmetry": "A″", "area_percent_of_strongest": "<1", "kinetic_energy_and_motion": "O 76%, P 23%"}, {"frequency_cm-1": 671, "symmetry": "A′", "area_percent_of_strongest": 74, "kinetic_energy_and_motion": "O 53%, P 47%"}, {"frequency_cm-1": 700, "symmetry": "A″", "area_percent_of_strongest": "<1", "kinetic_energy_and_motion": "P 52%, O 47%"}, {"frequency_cm-1": 714, "symmetry": "A″", "area_percent_of_strongest": "<1", "kinetic_energy_and_motion": "O 51%, P 48%"}, {"frequency_cm-1": 737, "symmetry": "A′", "area_percent_of_strongest": 1, "kinetic_energy_and_motion": "P 74%, O 26%"}, {"frequency_cm-1": 761, "symmetry": "A′", "area_percent_of_strongest": "<1", "kinetic_energy_and_motion": "P 62%, O 38%"}, {"frequency_cm-1": 783, "symmetry": "A″", "area_percent_of_strongest": "<1", "kinetic_energy_and_motion": "P 78%, O 22%; stretches P–O"}, {"frequency_cm-1": 935, "symmetry": "A′", "area_percent_of_strongest": "<1", "kinetic_energy_and_motion": "O 87%; stretches P–O"}, {"frequency_cm-1": 984, "symmetry": "A″", "area_percent_of_strongest": 3, "kinetic_energy_and_motion": "O 82%, P 18%; stretches P–O"}, {"frequency_cm-1": 1005, "symmetry": "A″", "area_percent_of_strongest": 1, "kinetic_energy_and_motion": "O 79%, P 21%; stretches P–O"}, {"frequency_cm-1": 1046, "symmetry": "A′", "area_percent_of_strongest": 12, "kinetic_energy_and_motion": "O 75%, P 25%; stretches P–O"}, {"frequency_cm-1": 1082, "symmetry": "A′", "area_percent_of_strongest": 1, "kinetic_energy_and_motion": "O 71%, P 29%; stretches P–O"}, {"frequency_cm-1": 1085, "symmetry": "A″", "area_percent_of_strongest": "<1", "kinetic_energy_and_motion": "O 78%, P 22%; stretches P–O"}, {"frequency_cm-1": 1118, "symmetry": "A′", "area_percent_of_strongest": 8, "kinetic_energy_and_motion": "O 87%; stretches P–O"}, {"frequency_cm-1": 1119, "symmetry": "A″", "area_percent_of_strongest": 1, "kinetic_energy_and_motion": "O 89%; stretches P–O"}, {"frequency_cm-1": 1127, "symmetry": "A′", "area_percent_of_strongest": "<1", "kinetic_energy_and_motion": "O 92%; stretches P–O"}, {"frequency_cm-1": 1164, "symmetry": "A″", "area_percent_of_strongest": 7, "kinetic_energy_and_motion": "O 75%, P 25%; stretches P–O"}, {"frequency_cm-1": 1166, "symmetry": "A″", "area_percent_of_strongest": 12, "kinetic_energy_and_motion": "O 76%, P 24%; stretches P–O"}, {"frequency_cm-1": 1197, "symmetry": "A′", "area_percent_of_strongest": 100, "kinetic_energy_and_motion": "O 72%, P 28%; stretches P–O"}, {"frequency_cm-1": 1226, "symmetry": "A′", "area_percent_of_strongest": 6, "kinetic_energy_and_motion": "O 56%, P 44%; stretches P–O"}, {"frequency_cm-1": 1233, "symmetry": "A′", "area_percent_of_strongest": 36, "kinetic_energy_and_motion": "O 57%, P 43%; stretches P–O"}, {"frequency_cm-1": 1234, "symmetry": "A″", "area_percent_of_strongest": 49, "kinetic_energy_and_motion": "O 58%, P 42%; stretches P–O"}, {"frequency_cm-1": 1243, "symmetry": "A″", "area_percent_of_strongest": 4, "kinetic_energy_and_motion": "O 55%, P 45%; stretches P–O"}, {"frequency_cm-1": 1248, "symmetry": "A′", "area_percent_of_strongest": 3, "kinetic_energy_and_motion": "O 57%, P 43%; stretches P–O"}, {"frequency_cm-1": 1324, "symmetry": "A″", "area_percent_of_strongest": 2, "kinetic_energy_and_motion": "O 58%, P 42%; stretches P–O"}], "optical_modes_by_where_symmetry_allows_them": {"Raman and infrared": "37A′ + 38A″"}, "mean_electronic_permittivity": 2.43}, "structure": {"cell": {"a": 14.229, "b": 6.743, "c": 10.078, "beta": 127.59}, "sites": [["Y", "4a", 0, 0.2332, 0], ["P", "4a", 0.152, 0.4114, 0.8349], ["P", "4a", 0.2573, 0.0822, 0.7735], ["P", "4a", 0.3469, 0.3949, 0.6623], ["O", "4a", 0.068, 0.3181, 0.8579], ["O", "4a", 0.1026, 0.4898, 0.1725], ["O", "4a", 0.1363, 0.013, 0.6322], ["O", "4a", 0.2288, 0.4285, 0.4777], ["O", "4a", 0.2505, 0.2529, 0.8774], ["O", "4a", 0.3175, 0.1855, 0.7002], ["O", "4a", 0.3438, 0.0665, 0.3966], ["O", "4a", 0.3603, 0.4527, 0.2798], ["O", "4a", 0.4487, 0.3689, 0.6582]], "relaxed_in": "r²SCAN", "starting_structure": "a calculated one from the Materials Project"}, "ground_state": {"method": "r²SCAN", "program": "dft", "energy_above_hull_meV_per_atom": 12, "magnetic_order": "none"}, "notes_on_the_results": {"notes": ["The line at 671 cm⁻¹ is 74% as strong as the strongest, so the calculation's error could make them change places.", "In the vibration at 1197 cm⁻¹, with the largest move of an atom taken as 0.1 Å, the first-order changes of length include −0.04 to +0.14 Å for P–O (1.48 to 1.60 Å long, and changing most at 1.49) and −0.09 to −0.04 Å for Y–O (2.23 to 2.27 Å long, and changing most at 2.27).", "For the three strongest lines, the sites with at least 15% of the kinetic energy are: O8 (20%) and O3 (19%) in the A′ line at 1197 cm⁻¹; O5 (19%), P2 (17%) and P3 (17%) in the A′ line at 671 cm⁻¹; O7 (23%) and P2 (23%) in the A″ line at 1234 cm⁻¹. An element's sites are numbered in the structure's order.", "The remaining notes are on the crystal's structure and ground state.", "The crystal lies 12 meV per atom above another structure of this formula, a measured one (COD 1533452) in space group P2_1/m."]}, "run_times": {"this_property": ["r²SCAN DFPT Γ-point phonons, permittivity and Born charges with their ground state (26 atoms, 30 k-points, further k-points of its own for the field's response): 83 s on 16 vCPUs (AMD EPYC).", "r²SCAN DFPT Raman tensors and χ⁽²⁾ with their ground state (26 atoms, 18 k-points, further k-points of its own for the field's response): 68 s on 16 vCPUs (AMD EPYC).", "Together these used 40 vCPU-minutes."]}}